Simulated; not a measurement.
{"formula": "CeIr3", "space_group": "R-3m", "property": "Bader charges", "method": {"name": "r²SCAN, with Bader's analysis of the density", "program": "our DFT code", "known_error": "In our tests on over 100 crystals, our DFT code's and VASP's mean charges of an element differed by 0.01 e in the median, and by about 0.3 e at most, in perchlorates, where our DFT code's match a calculation with all the electrons."}, "notes": ["Sites are numbered by element in the order of the structure's list, and are given only where an element's atoms differ by 0.05 e or more.", "A Bader charge is not an oxidation state: in a salt it's usually smaller, and in an alloy it also counts how the atoms share the space.", "Our own script averages the atoms' charges, and gives any maximum of the density on a bond between two like atoms of a non-metal or metalloid to those atoms.", "Electrons between the atoms, as in an electride, count as an atom's unless the density has a maximum there.", "The values leave out spin–orbit coupling.", "The remaining notes are on the crystal's structure and ground state.", "r²SCAN leaves the 4f electron of trivalent Ce at the Fermi level, which can make an insulator a metal. A partly filled 4f shell has several states in r²SCAN, and a calculation can end in one that is up to 0.1 eV per atom above the lowest."], "caution": "The crystal's structure or ground state is in some doubt; see the notes after the results.", "values": {"mean_charges_e": {"Ce": 1.59, "Ir": -0.53}, "charges_of_unlike_sites_e": {"Ce1": 1.66, "Ce2": 1.55, "Ir1": -0.72, "Ir2": -0.36, "Ir3": -0.55}, "mean_basin_volumes_Å3": {"Ce": 17.9, "Ir": 17.7}}, "structure": {"cell": {"a": 5.291, "c": 26.413}, "sites": [["Ce", "3a", 0, 0, 0], ["Ce", "6c", 0, 0, 0.1384], ["Ir", "3b", 0, 0, 0.5], ["Ir", "6c", 0, 0, 0.3333], ["Ir", "18h", 0.1663, 0.8337, 0.2511]], "relaxed_in": "r²SCAN", "starting_structure": "a measured one from the Crystallography Open Database"}, "ground_state": {"method": "r²SCAN", "program": "our DFT code", "energy_above_hull_meV_per_atom": 0, "magnetic_order": "ferromagnetic", "kind_of_order_is_decided_in_this_method": false}, "notes_on_the_results": {"notes": ["The remaining notes are on the crystal's structure and ground state.", "The magnetic order is undecided, since the lowest states are too close to rank with confidence. DFT often gives a metal weak moments that the real one lacks, so this one's may not be real."]}, "run_times": {"this_property": ["Our DFT code, r²SCAN single point with Bader charges (12 atoms, 512 k-points, spin-polarised): 87 s on 16 vCPUs (AMD EPYC)."]}}